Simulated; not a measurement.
{"formula": "CaY3Te4", "space_group": "Cmmm", "property": "orbital make-up of the electronic states", "method": {"name": "r²SCAN+rVV10, with Löwdin's projections of the states", "program": "our DFT code", "known_error": "In our tests on 61 crystals, our DFT code and VASP agreed within 0.05 eV on a centre and 1 point on a share nine times in ten, but another choice of orbitals often changes a share by 10 to 60% of itself, and typically moves a centre by 0.1 eV, or by 0.3 for an early metal's d and 0.7 for a metal's p."}, "notes": ["Our DFT code projects the states on free atoms' orbitals, made orthogonal by Löwdin's method, and our own script averages over energy, so counts and shares are approximate.", "A shell's centre is the mean energy of the middle 80% of its filled states, over all its element's atoms, and its marks are the means around their 10% and 90% points. Its count includes its share of the bonds, so a formally empty shell has one too.", "Energies are from the Fermi level, and states are counted down to −17 eV. A shell may have gaps between its marks, so its centre is a mean and needn't be a level. Weight in a distant band can pull a mark far out, and the centre too.", "Densities of states are of both spins, and are converged to about 5%, except beside narrow peaks and in dips. Those at the Fermi level are averaged over about 0.1 eV, so beside a steep edge they take in its tail.", "The rest of the states lies in shells that aren't named, such as most elements' outer s, or in no orbital, as between the atoms. Most metals' empty p shells aren't projected on, so their neighbours' counts and shares take in part of that weight.", "The empty d shell of Ca is projected on for the shares, and not for the counts.", "The d shells of Ca and Y are wide enough to take in part of the neighbours' states, so their weight in the filled states and at the Fermi level can be too high.", "These states are calculated without spin–orbit coupling, which would split Te 5p."], "values": {"filled_shells": {"Y 4d": {"electrons_per_atom": 2.3, "centre_eV": null, "lower_mark_eV": null, "upper_mark_eV": -0.3}, "Te 5s": {"electrons_per_atom": 1.7, "centre_eV": -12.88, "lower_mark_eV": -13.2, "upper_mark_eV": -12.6}, "Te 5p": {"electrons_per_atom": 4.7, "centre_eV": -4.54, "lower_mark_eV": -5.8, "upper_mark_eV": -3.5}}, "states_at_the_fermi_level_per_eV_per_atom": 0.51, "mean_states_per_eV_per_atom_in_ranges_from_the_fermi_level": {"−1.5 to 0 eV": 0.25, "−0.3 to 0 eV": 0.4, "0 to 0.3 eV": 0.54, "0 to 1.5 eV": 0.85}, "shares_at_the_fermi_level_percent": {"Y 4d": 77, "Ca 3d": 7, "Te 5p": 7, "Te 5s": 1, "the rest": 8}, "states_at_the_fermi_level_per_eV_per_atom_of_its_element": {"Ca 3d": 0.3, "Y 4d": 1.05, "Te 5s": 0.006, "Te 5p": 0.074}}, "structure": {"cell": {"a": 8.745, "b": 12.362, "c": 4.352}, "sites": [["Ca", "2a", 0, 0, 0], ["Y", "2b", 0.5, 0, 0], ["Y", "4f", 0.25, 0.25, 0.5], ["Te", "4h", 0.2515, 0, 0.5], ["Te", "4i", 0, 0.2504, 0]], "relaxed_in": "r²SCAN+rVV10", "starting_structure": "a calculated one from the Alexandria database"}, "ground_state": {"method": "r²SCAN+rVV10", "program": "our DFT code", "energy_above_hull_meV_per_atom": 35, "magnetic_order": "none"}, "notes_on_the_results": {"notes": ["Part of Y 4d lies far down, among the s bands, which pull its lower mark down to −9.3 eV, and can pull its centre too, which comes out at −3.37 eV, so neither is given as a value.", "Within 1.5 eV of the Fermi level the density of states, per eV and atom and averaged over about 0.1 eV, is highest (1.40) at the upper end of that range. Within 1.5 eV of the Fermi level it is lowest (0.047) at the lower end of that range."]}, "run_times": {"this_property": ["Our DFT code, r²SCAN+rVV10 single point with density of states, 2 runs (8 atoms, 200 k-points, 1,215-point k-mesh for the density of states): 24 s each on 16 vCPUs (AMD EPYC).", "Of these, the runs added for the analysis of the shells (methods run: r²SCAN+rVV10) used 6.4 vCPU-minutes.", "Of these, the runs added for the analysis of the Fermi level (methods run: r²SCAN+rVV10) used 6.4 vCPU-minutes.", "A calculation may also rest on runs that weren't added for it."]}}